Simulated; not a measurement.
{"material": "amorphous SiO₂/largely crystalline HfO₂ with an oxide layer of 50% Ge and 50% Sr, at 3.6×10¹⁴ cations/cm²", "family": "thinner and thicker dipole layers between amorphous silica and largely crystalline hafnia", "design": {"dopant": "Sr", "codopant": "Ge", "share": 50, "cations": 4}, "added_cations_1e14_per_cm2": {"Ge": 1.81, "Sr": 1.81}, "method": "Learned potentials made this structure. NEP89 quenched the two films, and PET-MAD relaxed them, and then, with every mass set to 25 u, melted the middle of the stack at 5000 K, held it at 3200 K for 4.5 ps, cooled it to 1400 K in 9 ps and then to 100 K, and relaxed it. r²SCAN at 500 eV (PAW, Γ point, dipole correction) then relaxed it for up to 12 steps, towards 0.12 eV/Å. Atoms tagged 0 stayed where the potentials put them, and those tagged 2 moved as one body. The undoped stacks' and crystalline oxides' values were calculated beforehand in the DFT code, with the same PAW files. A threshold shift is the vacuum step of a blank, which is the same stack with a layer of HfO₂, less this stack's. The blank's layer has as many cations as this one. What HSE06 adds to the blank is taken from a blank with eight. No cell was tested for whether bonds still join the silica to the hafnia.", "check_against_measurements": "At this dose the method failed its check. With La, Al and Y, mean shifts from the blank were 0.165 V off, where predicting no shift gives 0.166, though the three came out in the measured order. From the stack with no layer, which wasn't the check's zero, they were 0.05 V off. The measured values were interpolated or scaled from other doses, and the other elements and quantities are unchecked at this one. No measured shift was compared for Ge. Measured with Sr alone, in other stacks: the most negative of five caps of unknown dose (Kirsch et al., Applied Physics Letters, 2008), whose shifts were 0.25 to 0.6 V in size (Sivasubramani et al., VLSI Symposium 2007).", "limits": "There is no silicon channel, gate metal or fixed charge, and the layer was put at the interface by hand. The potentials have no explicit long-range electrostatics. PET-MAD's energies favour large dipoles more than r²SCAN's do, so it probably exaggerates differences between layers. The slab's free faces can set its gap. The melt's height is fixed by an assumed volume for each oxide, which the added thickness mostly repeats.", "note": "This is one small glass. Its step scatters from glass to glass by 0.6 to 1.2 V, depending on the layer, so only the mean of many is a prediction. A state's shares are as the DFT code divides it among the atoms, and another division would give other shares.", "zero_of_the_shifts": "The blank only adds HfO₂ to HfO₂, which should shift nothing, yet its vacuum step lies 0.21 ± 0.05 V from that of the stack with no layer, for an unknown cause. So the zero of these shifts is unsure by about that much, and those from the blank were mostly more negative than the measured ones.", "threshold_shift_of_all_cells_V": {"mean": -0.44, "standard_error": 0.072, "cells": 128, "mean_from_the_stack_with_no_layer": -0.226}, "r2SCAN": {"vacuum_step_hafnia_less_silica_eV": -0.656, "slab_gap_eV": 4.225, "highest_filled_state_shares": {"O": 0.95, "Si": 0.0, "Hf": 0.05, "Sr": 0.0, "Ge": 0.0}, "lowest_empty_state_shares": {"O": 0.58, "Si": 0.06, "Hf": 0.24, "Sr": 0.04, "Ge": 0.08}, "threshold_shift_V": -1.226, "largest_force_left_eV_per_angstrom": 0.074, "dopants": {"Ge": {"effective_coordination_number": 3.96, "oxygen_bond_angstrom": 1.753, "share_of_its_oxygens_on_Si": 0.75, "share_of_its_oxygens_on_Hf": 0.25}, "Sr": {"effective_coordination_number": 5.26, "oxygen_bond_angstrom": 2.679, "share_of_its_oxygens_on_Si": 0.42, "share_of_its_oxygens_on_Hf": 0.58}}, "Si_O_Si_bridges": 43, "oxygens_on_one_Si": 10, "O_O_bonds": 0}, "structure_from_the_learned_potentials": {"cell_angstrom": [10.5, 10.5, 28.0], "elements": "O O Si O O O O Si O O O Si O O O Si O Si Si O O O O O O O Si O Si Si O O O Si O O Si O Si O Si O O O O Si O O Si O Si O O O O Si O O Si O O Si Si O O Si Si O Si Si O O O Hf O Hf O Hf Hf Hf Hf Hf O O O O O Hf O O O O O O O Hf O Hf O Hf O Hf O O Hf O Hf O Hf O O O Hf O O O O Hf O O O O O Hf O Hf Hf O O O Hf O Hf O O O O Hf O Hf O O O O O Sr O Ge O O Sr O O Ge", "tags": "0111011001111001111101001101100101010000011001100000110001111011000011011112221212222212111212112221222111221211112221221212112112111111222221211111111111", "positions_angstrom": [[8.967, 6.445, 8.347], [1.388, 7.725, 13.956], [1.711, 3.391, 12.186], [5.116, 6.858, 9.804], [9.405, 0.626, 8.234], [0.101, 6.866, 11.545], [9.36, 4.888, 10.544], [9.169, 3.607, 6.478], [5.308, 5.463, 5.52], [5.804, 3.915, 13.104], [2.584, 10.288, 14.449], [6.33, 6.58, 10.828], [4.051, 3.293, 14.954], [7.286, 8.563, 8.111], [1.901, 3.538, 7.76], [1.965, 10.397, 10.883], [8.483, 0.308, 10.725], [2.026, 4.316, 9.188], [9.656, 10.454, 9.677], [2.725, 9.476, 9.786], [4.008, 9.13, 7.6], [3.594, 4.77, 9.353], [6.119, 5.39, 7.952], [0.86, 5.498, 9.021], [5.906, 0.462, 11.455], [7.518, 2.554, 11.641], [3.455, 10.267, 8.596], [0.576, 4.497, 12.65], [2.623, 8.684, 14.562], [6.698, 5.622, 6.4], [3.082, 10.198, 5.438], [0.587, 0.492, 10.263], [2.336, 0.606, 7.772], [7.457, 0.92, 11.818], [7.866, 4.524, 6.053], [1.396, 2.093, 13.144], [9.377, 0.523, 6.607], [7.292, 7.122, 6.045], [1.704, 3.716, 6.158], [3.676, 7.601, 5.305], [1.979, 0.696, 6.177], [3.167, 0.949, 11.306], [5.758, 7.066, 12.288], [3.804, 6.419, 7.484], [4.608, 0.813, 9.118], [4.296, 4.171, 13.693], [5.054, 2.807, 10.808], [8.884, 2.026, 6.154], [8.414, 7.812, 9.022], [9.402, 3.874, 8.064], [4.685, 5.792, 8.676], [0.396, 0.261, 6.029], [1.668, 3.401, 10.528], [3.173, 3.964, 12.558], [2.661, 4.949, 5.595], [9.754, 5.168, 8.968], [0.123, 4.007, 5.796], [3.011, 6.876, 11.838], [6.268, 3.568, 11.581], [4.328, 5.796, 13.98], [7.653, 7.388, 10.419], [7.172, 8.71, 6.477], [9.86, 5.451, 12.002], [1.49, 9.376, 12.017], [8.358, 9.813, 6.108], [4.127, 9.036, 5.984], [3.829, 6.07, 5.902], [2.122, 2.226, 5.601], [4.237, 7.021, 12.903], [4.684, 1.236, 10.696], [5.762, 9.239, 5.811], [9.613, 8.836, 9.415], [8.216, 1.499, 16.448], [7.16, 3.125, 17.302], [2.336, 4.811, 16.808], [3.79, 9.485, 21.161], [0.288, 5.604, 22.641], [2.037, 1.649, 22.264], [3.736, 8.454, 17.604], [7.285, 4.241, 21.171], [5.629, 5.828, 18.458], [2.038, 6.901, 22.269], [9.028, 5.651, 20.689], [7.29, 8.049, 22.695], [9.026, 0.4, 20.678], [0.288, 8.047, 22.691], [3.768, 9.827, 19.11], [0.287, 4.238, 21.166], [7.213, 9.756, 18.974], [2.613, 7.974, 15.992], [5.471, 2.045, 16.994], [5.541, 8.371, 20.88], [7.256, 1.8, 18.84], [2.037, 5.65, 20.685], [0.182, 9.693, 19.054], [0.465, 8.632, 17.331], [7.285, 2.796, 22.693], [7.287, 9.487, 21.161], [9.034, 3.125, 20.877], [9.051, 5.592, 18.363], [9.037, 8.371, 20.877], [0.286, 9.486, 21.162], [7.282, 0.354, 22.635], [0.331, 4.802, 18.996], [7.033, 8.604, 17.259], [10.013, 6.823, 17.023], [9.033, 1.65, 22.263], [5.536, 3.124, 20.879], [1.796, 0.814, 18.611], [5.539, 5.653, 20.687], [3.504, 1.833, 18.457], [1.728, 7.568, 18.353], [8.561, 0.053, 15.125], [5.632, 4.546, 16.894], [3.789, 0.351, 22.634], [2.039, 3.121, 20.874], [0.288, 2.794, 22.686], [8.935, 0.624, 18.536], [5.535, 0.401, 20.675], [3.788, 8.046, 22.691], [7.292, 4.444, 18.982], [2.038, 8.371, 20.877], [7.482, 6.951, 18.378], [5.539, 6.9, 22.274], [5.343, 9.79, 17.136], [3.728, 3.277, 16.933], [5.536, 1.647, 22.264], [7.567, 8.735, 15.304], [3.882, 4.412, 18.944], [0.28, 0.354, 22.634], [5.365, 0.728, 18.556], [7.843, 0.514, 13.319], [2.201, 5.66, 18.607], [9.085, 9.618, 17.087], [8.658, 4.468, 16.711], [0.066, 1.747, 18.48], [7.284, 5.604, 22.651], [9.036, 6.901, 22.273], [3.784, 2.793, 22.693], [3.788, 4.238, 21.168], [2.035, 0.398, 20.681], [5.467, 7.299, 16.91], [3.788, 5.603, 22.643], [3.97, 6.922, 18.866], [6.58, 4.978, 10.865], [0.315, 5.026, 15.39], [1.956, 2.13, 16.097], [1.523, 1.162, 14.721], [10.485, 0.308, 14.866], [4.012, 8.355, 13.76], [7.0, 6.291, 14.63], [1.969, 10.0, 17.167], [8.85, 5.641, 13.218], [1.46, 7.652, 12.205]]}, "structure_after_r2SCAN": {"cell_angstrom": [10.5, 10.5, 28.0], "elements": "O O Si O O O O Si O O O Si O O O Si O Si Si O O O O O O O Si O Si Si O O O Si O O Si O Si O Si O O O O Si O O Si O Si O O O O Si O O Si O O Si Si O O Si Si O Si Si O O O Hf O Hf O Hf Hf Hf Hf Hf O O O O O Hf O O O O O O O Hf O Hf O Hf O Hf O O Hf O Hf O Hf O O O Hf O O O O Hf O O O O O Hf O Hf Hf O O O Hf O Hf O O O O Hf O Hf O O O O O Sr O Ge O O Sr O O Ge", "tags": "0111011001111001111101001101100101010000011001100000110001111011000011011112221212222212111212112221222111221211112221221212112112111111222221211111111111", "positions_angstrom": [[8.967, 6.445, 8.347], [1.367, 7.842, 13.927], [1.644, 3.472, 12.158], [5.098, 6.914, 9.755], [9.405, 0.626, 8.234], [0.023, 6.939, 11.549], [9.331, 4.92, 10.534], [9.169, 3.607, 6.478], [5.308, 5.463, 5.52], [5.728, 3.98, 13.051], [2.532, 10.46, 14.359], [6.295, 6.638, 10.799], [3.977, 3.458, 14.924], [7.286, 8.563, 8.111], [1.901, 3.538, 7.76], [1.938, 10.443, 10.859], [8.455, 0.342, 10.706], [2.023, 4.325, 9.184], [9.64, 10.468, 9.678], [2.706, 9.498, 9.785], [4.008, 9.13, 7.6], [3.589, 4.781, 9.353], [6.119, 5.39, 7.952], [0.86, 5.498, 9.021], [5.885, 0.521, 11.448], [7.474, 2.631, 11.566], [3.455, 10.267, 8.596], [0.522, 4.583, 12.628], [2.589, 8.854, 14.472], [6.698, 5.622, 6.4], [3.082, 10.198, 5.438], [0.566, 0.532, 10.23], [2.336, 0.606, 7.772], [7.431, 1.002, 11.772], [7.866, 4.524, 6.053], [1.309, 2.162, 13.071], [9.377, 0.523, 6.607], [7.292, 7.122, 6.045], [1.704, 3.716, 6.158], [3.676, 7.601, 5.305], [1.979, 0.696, 6.177], [3.142, 0.985, 11.283], [5.713, 7.165, 12.234], [3.804, 6.419, 7.484], [4.608, 0.813, 9.118], [4.232, 4.292, 13.637], [5.003, 2.848, 10.769], [8.884, 2.026, 6.154], [8.414, 7.812, 9.022], [9.402, 3.874, 8.064], [4.685, 5.792, 8.676], [0.396, 0.261, 6.029], [1.631, 3.425, 10.509], [3.101, 4.059, 12.519], [2.661, 4.949, 5.595], [9.754, 5.168, 8.968], [0.123, 4.007, 5.796], [2.95, 6.958, 11.779], [6.208, 3.624, 11.538], [4.28, 5.919, 13.909], [7.644, 7.408, 10.412], [7.172, 8.71, 6.477], [9.793, 5.516, 11.994], [1.423, 9.441, 11.987], [8.358, 9.813, 6.108], [4.127, 9.036, 5.984], [3.829, 6.07, 5.902], [2.122, 2.226, 5.601], [4.182, 7.141, 12.832], [4.657, 1.272, 10.685], [5.762, 9.239, 5.811], [9.604, 8.846, 9.421], [8.105, 1.742, 16.37], [7.049, 3.376, 17.251], [2.225, 5.057, 16.761], [3.666, 9.783, 21.097], [0.164, 5.902, 22.576], [1.913, 1.946, 22.2], [3.637, 8.721, 17.556], [7.161, 4.539, 21.107], [5.503, 6.09, 18.4], [1.914, 7.199, 22.205], [8.904, 5.949, 20.625], [7.166, 8.347, 22.631], [8.902, 0.698, 20.613], [0.164, 8.345, 22.627], [3.631, 10.127, 19.042], [0.163, 4.536, 21.102], [7.093, 10.04, 18.924], [2.638, 8.201, 15.916], [5.367, 2.304, 16.96], [5.416, 8.669, 20.816], [7.163, 2.075, 18.789], [1.913, 5.948, 20.621], [0.076, 9.957, 18.984], [0.335, 8.9, 17.257], [7.161, 3.094, 22.629], [7.163, 9.785, 21.097], [8.91, 3.423, 20.813], [8.928, 5.865, 18.31], [8.913, 8.669, 20.813], [0.162, 9.784, 21.098], [7.158, 0.652, 22.571], [0.209, 5.084, 18.932], [6.922, 8.86, 17.224], [9.888, 7.082, 16.98], [8.909, 1.948, 22.199], [5.412, 3.422, 20.815], [1.683, 1.052, 18.539], [5.415, 5.951, 20.623], [3.365, 2.101, 18.36], [1.626, 7.848, 18.254], [8.476, 0.248, 15.103], [5.528, 4.811, 16.819], [3.665, 0.649, 22.57], [1.915, 3.419, 20.81], [0.164, 3.092, 22.622], [8.83, 0.897, 18.491], [5.411, 0.699, 20.611], [3.664, 8.344, 22.627], [7.169, 4.714, 18.92], [1.914, 8.669, 20.813], [7.366, 7.218, 18.343], [5.415, 7.198, 22.209], [5.245, 10.054, 17.085], [3.626, 3.544, 16.885], [5.411, 1.945, 22.2], [7.478, 8.932, 15.271], [3.77, 4.692, 18.872], [0.155, 0.651, 22.57], [5.257, 0.989, 18.5], [7.827, 0.664, 13.28], [2.08, 5.943, 18.545], [8.949, 9.865, 17.059], [8.525, 4.734, 16.648], [-0.041, 2.009, 18.401], [7.16, 5.902, 22.587], [8.912, 7.199, 22.209], [3.66, 3.091, 22.629], [3.664, 4.536, 21.104], [1.911, 0.696, 20.617], [5.364, 7.556, 16.878], [3.663, 5.901, 22.579], [3.848, 7.192, 18.822], [6.51, 5.033, 10.818], [0.204, 4.999, 15.41], [1.773, 2.406, 15.973], [1.442, 1.299, 14.676], [10.418, 0.418, 14.867], [3.957, 8.509, 13.633], [6.956, 6.464, 14.669], [1.848, 10.253, 17.068], [8.759, 5.701, 13.187], [1.399, 7.719, 12.183]]}, "run_times": ["melt and quench of 2 cells with the learned potential PET-MAD, 64 runs (154 atoms): 1,842 to 5,367 s each on 4 vCPUs (AMD EPYC, Intel Xeon).", "r²SCAN relaxation, 128 runs (154 atoms): 109 to 813 s each on 16 vCPUs (AMD EPYC, Intel Xeon).", "HSE06 single point, 4 runs (154 atoms): 447 to 645 s each on 16 vCPUs (AMD EPYC)."]}